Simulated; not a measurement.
{"formula": "Ca2MgWN4", "space_group": "Pmn2_1", "property": "spin–orbit splittings at the band edges", "method": {"name": "r²SCAN with spin–orbit coupling", "program": "dft", "known_error": "In our tests on 11 semiconductors with no atom heavier than tellurium, r²SCAN's split-off energies were typically 5% under the measured ones (in Carrier and Wei, arXiv:cond-mat/0403409), while its gaps are usually too narrow, and its spin splittings have had only one test against measurement (Sakano et al., arXiv:1205.3005)."}, "notes": ["The bands, and so the gap, were made self-consistent with spin–orbit coupling, with no atom moved.", "Coordinates of k are in the reciprocal axes of the conventional cell.", "The remaining notes are on the crystal's structure and ground state.", "The gap in r²SCAN is typically 20 to 30% too narrow, by our tests."], "structure": {"cell": {"a": 7.071, "b": 6.418, "c": 5.427}, "sites": [["Ca", "4b", 0.2471, 0.1762, 0], ["Mg", "2a", 0, 0.3476, 0.4828], ["W", "2a", 0, 0.6616, 0.9754], ["N", "2a", 0, 0.3936, 0.104], ["N", "2a", 0, 0.6379, 0.6376], ["N", "4b", 0.2273, 0.8069, 0.0517]], "relaxed_in": "r²SCAN", "starting_structure": "a calculated one from the Alexandria database"}, "values": {"r²SCAN_gap_without_the_coupling_eV": 2.99, "r²SCAN_gap_with_the_coupling_eV": 2.98, "valence_top_at": "zone-boundary point k = (0, 0.5, 0)", "conduction_bottom_at": "near k = (0, 0.21, 0)", "valence_spin_splitting_meV": 0, "valence_spin_splitting_coefficient_α_eV_Å": "under 0.05", "conduction_spin_splitting_meV": 23}, "ground_state": {"method": "r²SCAN", "program": "dft", "energy_above_hull_meV_per_atom": 35, "magnetic_order": "none"}, "notes_on_the_results": {"notes": ["Without the coupling, neither edge is a threefold level that lies clear of the other bands, so no split-off energy is given.", "Spins at the valence edge: the band's two branches lie within 1 meV of each other. Near the zone-boundary point k = (0, 0.5, 0) they have no splitting that is linear in k, or one with a coefficient under 0.05 eV Å. The fit gives about 0.005, which is too small to be resolved here.", "Spins at the conduction edge: the band's two branches lie 23 meV apart, with their spins along [1 0 0]. The edge is a valley away from the k-points at which time reversal makes them meet, so it has no linear coefficient. Of such points the band comes nearest to the edge at Γ, 85 meV higher, near which its branches part by 2αk, with α of 0.11 eV Å along [0 1 0], under 0.05 along [1 0 0], and next to nothing at right angles to both."]}, "run_times": {"this_property": ["r²SCAN+SOC single point with band energies (16 atoms, 48 k-points, with a search for the band edges over many further k-points): 53 s on 16 vCPUs (AMD EPYC)."]}}